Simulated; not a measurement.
{"formula": "C18H10Cr2O6", "space_group": "P2_1/c", "property": "electric field gradients and quadrupole couplings", "method": {"name": "r²SCAN+rVV10", "program": "dft", "known_error": "In our tests on 74 crystals, 83 quadrupole couplings of various elements lay typically 10% from the measured ones, and within 25% four times in five, though small ones can be far off."}, "notes": ["The gradients are for atoms at rest. Vzz is the tensor's principal value of largest size. A coupling is the size of eQVzz/h, for the isotope's tabulated quadrupole moment Q (Stone, IAEA, INDC(NDS)-0833, 2021). A site's number counts its element's sites in the structure's order.", "Our tests had no ²H. Where water or a CH₃, NH₃ or NH₄ group turns, a measured coupling is an average, and can be far smaller.", "The remaining notes are on the crystal's structure and ground state.", "In a crystal of molecules, the gap in r²SCAN+rVV10 was typically 35 to 45% narrower than by G₀W₀ in our tests."], "structure": {"cell": {"a": 10.668, "b": 10.46, "c": 7.113, "beta": 106.2}, "sites": [["Cr", "4e", 0.2405, 0.0166, 0.4203], ["H", "4e", 0.0318, 0.6822, 0.8191], ["H", "4e", 0.1458, 0.1189, 0.7514], ["H", "4e", 0.2525, 0.7304, 0.4273], ["H", "4e", 0.3678, 0.0333, 0.8493], ["H", "4e", 0.4248, 0.6639, 0.1937], ["C", "4e", 0.067, 0.5264, 0.0318], ["C", "4e", 0.1016, 0.637, 0.9402], ["C", "4e", 0.1363, 0.0858, 0.1963], ["C", "4e", 0.1654, 0.0326, 0.6816], ["C", "4e", 0.2283, 0.6867, 0.0007], ["C", "4e", 0.2939, 0.5168, 0.2395], ["C", "4e", 0.3262, 0.6268, 0.1511], ["C", "4e", 0.3265, 0.1688, 0.4726], ["C", "4e", 0.3495, 0.5334, 0.778], ["O", "4e", 0.0725, 0.1315, 0.0525], ["O", "4e", 0.3818, 0.235, 0.0094], ["O", "4e", 0.4166, 0.5683, 0.6854]], "relaxed_in": "r²SCAN+rVV10", "starting_structure": "a measured one from the Crystallography Open Database"}, "values": {"sites": {"Cr": {"Vzz_1e21_V_per_m2": 3.33, "asymmetry": 0.25, "isotope": "53Cr", "quadrupole_coupling_size_MHz": 12.1, "highest_NQR_line_MHz": 6.1}, "H1": {"Vzz_1e21_V_per_m2": 2.92, "asymmetry": 0.09, "isotope": "2H", "quadrupole_coupling_size_MHz": 0.202, "highest_NQR_line_MHz": 0.156}, "H2": {"Vzz_1e21_V_per_m2": 2.9, "asymmetry": 0.08, "isotope": "2H", "quadrupole_coupling_size_MHz": 0.201, "highest_NQR_line_MHz": 0.155}, "H3": {"Vzz_1e21_V_per_m2": 2.87, "asymmetry": 0.05, "isotope": "2H", "quadrupole_coupling_size_MHz": 0.198, "highest_NQR_line_MHz": 0.151}, "H4": {"Vzz_1e21_V_per_m2": 2.84, "asymmetry": 0.05, "isotope": "2H", "quadrupole_coupling_size_MHz": 0.196, "highest_NQR_line_MHz": 0.149}, "H5": {"Vzz_1e21_V_per_m2": 2.84, "asymmetry": 0.05, "isotope": "2H", "quadrupole_coupling_size_MHz": 0.196, "highest_NQR_line_MHz": 0.15}, "C1": {"Vzz_1e21_V_per_m2": 2.56, "asymmetry": 0.36}, "C2": {"Vzz_1e21_V_per_m2": 2.71, "asymmetry": 0.3}, "C3": {"Vzz_1e21_V_per_m2": -6.26, "asymmetry": 0.04}, "C4": {"Vzz_1e21_V_per_m2": 2.76, "asymmetry": 0.23}, "C5": {"Vzz_1e21_V_per_m2": 3.24, "asymmetry": 0.15}, "C6": {"Vzz_1e21_V_per_m2": 3.46, "asymmetry": 0.31}, "C7": {"Vzz_1e21_V_per_m2": 2.97, "asymmetry": 0.17}, "C8": {"Vzz_1e21_V_per_m2": -6.34, "asymmetry": 0.07}, "C9": {"Vzz_1e21_V_per_m2": -6.3, "asymmetry": 0.07}, "O1": {"Vzz_1e21_V_per_m2": -0.73, "asymmetry": 0.49, "Vzz_axis": "at 89° to its shortest bond (to C)", "isotope": "17O", "quadrupole_coupling_size_MHz": 0.451, "highest_NQR_line_MHz": 0.13}, "O2": {"Vzz_1e21_V_per_m2": -0.68, "asymmetry": 0.48, "Vzz_axis": "at 90° to its shortest bond (to C)", "isotope": "17O", "quadrupole_coupling_size_MHz": 0.418, "highest_NQR_line_MHz": 0.12}, "O3": {"Vzz_1e21_V_per_m2": -0.75, "asymmetry": 0.27, "Vzz_axis": "at 83° to its shortest bond (to C)", "isotope": "17O", "quadrupole_coupling_size_MHz": 0.466, "highest_NQR_line_MHz": 0.138}}}, "ground_state": {"method": "r²SCAN+rVV10", "program": "dft", "energy_above_hull_meV_per_atom": 374, "magnetic_order": "none"}, "notes_on_the_results": {"notes": ["By Löwdin's projections, O1's p orbital along the axis of Vzz holds 1.54 electrons, and the two across it 1.54 each on average; O2's p orbital along the axis of Vzz holds 1.53 electrons, and the two across it 1.54 each on average; O3's p orbital along the axis of Vzz holds 1.53 electrons, and the two across it 1.54 each on average. These counts move charge from anions to cations, so they compare only between sites with like neighbours, and to about 0.03 electron. In our tests an imbalance of under 0.2 electron followed the gradient poorly."]}, "run_times": {"this_property": ["r²SCAN+rVV10 single point with electric field gradients (72 atoms, 60 k-points): 46 s on 16 vCPUs (Intel Xeon).", "r²SCAN+rVV10 single point (72 atoms, 60 k-points): 37 s on 16 vCPUs (AMD EPYC).", "Together these used 22 vCPU-minutes."]}}